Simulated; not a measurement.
{"formula": "NaTc12Br25", "space_group": "P-1", "property": "effective masses", "method": {"name": "r²SCAN+rVV10 without spin–orbit coupling or phonons, as the bare bands' conductivity masses, averaged over each edge's carriers at 300 K", "program": "The DFT code and BoltzTraP2 26.3.1"}, "notes": ["A carrier's mass is the harmonic mean over directions.", "The distance to the next band is the least at one k-point, among the states within 0.1 eV of the edge.", "Values are capped at 50 mₑ. A heavier mass is only rough, and the interpolation's noise can make it far too light.", "Coordinates of k are in the reciprocal axes of the conventional cell.", "The remaining notes are on the crystal's structure and ground state.", "The gap of a halide in r²SCAN+rVV10 is typically 25 to 35% too narrow, by our tests."], "caution": "Some of these results are doubtful; see the notes after them.", "values": {"electron_mass_mₑ": 4.1, "electron_masses_by_direction_mₑ": {"at 2° from [01−1]": 1.6, "at 21° from a": 17, "at 3° from [1−1−1]": 24}, "electron_mass_within_layers_mₑ": 5.4, "electron_density_of_states_mass_mₑ": 5.6, "effective_density_of_conduction_states_at_300_K_per_cm3": 3.3e+20, "conduction_bottom_at": "zone-boundary point k = (0, 0.5, 0)", "distance_to_the_next_conduction_band_eV": 0.0, "hole_mass_mₑ": 4.1, "hole_masses_by_direction_mₑ": {"at 2° from a": 1.4, "at 5° from b": 33, "at 3° from the normal to the ab plane": "over 50"}, "hole_mass_within_layers_mₑ": 2.8, "hole_density_of_states_mass_mₑ": 5.8, "effective_density_of_valence_states_at_300_K_per_cm3": 3.5e+20, "valence_top_at": "zone-boundary point k = (0, 0.5, 0.5)", "distance_to_the_next_valence_band_eV": 0.05}, "structure": {"cell": {"a": 9.514, "b": 10.536, "c": 11.236, "alpha": 83.9, "beta": 74.32, "gamma": 87}, "sites": [["Na", "1a", 0, 0, 0], ["Tc", "2i", 0.2513, 0.1178, 0.2799], ["Tc", "2i", 0.2654, 0.2984, 0.428], ["Tc", "2i", 0.3257, 0.2524, 0.1206], ["Tc", "2i", 0.3426, 0.4312, 0.266], ["Tc", "2i", 0.4304, 0.7268, 0.8091], ["Tc", "2i", 0.4925, 0.1412, 0.3532], ["Br", "1e", 0.5, 0.5, 0], ["Br", "2i", 0.0311, 0.2179, 0.412], ["Br", "2i", 0.0927, 0.957, 0.2332], ["Br", "2i", 0.1281, 0.4154, 0.6036], ["Br", "2i", 0.1391, 0.4287, 0.1645], ["Br", "2i", 0.1578, 0.7444, 0.8848], ["Br", "2i", 0.23, 0.2066, 0.9405], ["Br", "2i", 0.2685, 0.6525, 0.3149], ["Br", "2i", 0.2901, 0.9744, 0.5916], ["Br", "2i", 0.4056, 0.5261, 0.7206], ["Br", "2i", 0.435, 0.8447, 0.9862], ["Br", "2i", 0.4463, 0.9505, 0.26], ["Br", "2i", 0.4714, 0.2788, 0.524]], "relaxed_in": "r²SCAN+rVV10", "starting_structure": "a measured one from the Crystallography Open Database"}, "ground_state": {"method": "r²SCAN+rVV10", "program": "dft", "energy_above_hull_meV_per_atom": 0, "magnetic_order": "none"}, "notes_on_the_results": {"notes": ["The valence band comes within 0.02 eV of its top at the zone-boundary point k = (0, 0.5, 0) too.", "Holes, whose edge lies at the zone-boundary point k = (0, 0.5, 0.5): 1.45 mₑ at 2° from a, 32.8 at 5° from b and 180 at 3° from the normal to the ab plane, with a harmonic mean of 4.12. Within the layers the mass runs from 1.45 mₑ at 2° from a to 32.8 at 5° from b, with a harmonic mean of 2.77. Their band comes within 0.02 eV of that edge at the zone-boundary point k = (0, 0.5, 0), where the gap counts as direct. Their density-of-states mass, with all bands and valleys, is 5.80 mₑ. At the edge's own wavevector, the next band lies 0.15 eV lower. Among the states within 0.1 eV of the edge, that vertical distance falls to about 0.05 eV."], "on_the_method": {"known_error": "We have no test on bands as narrow as its electrons' and holes', whose masses depend strongly on the functional, and whose real carriers often hop as small polarons."}}, "run_times": {"this_property": ["r²SCAN+rVV10 single point with band energies, 6 runs (38 atoms, 12 k-points): from 12 s (bands at 1 k-point) to 2.7 min (bands at 245 k-points) on 16 vCPUs (AMD EPYC), summing to 9.8 min.", "BoltzTraP2, band interpolation and Boltzmann transport (38 atoms, 13 bands, 507 irreducible k-points): 4 s on 4 vCPUs (Intel Xeon).", "Together these used 2.6 vCPU-hours."]}}